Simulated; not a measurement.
{"formula": "MnCo2Sn3", "space_group": "Cmmm", "property": "Bader charges", "method": {"name": "r²SCAN, with Bader's analysis of the density", "program": "our DFT code", "known_error": "In our tests on over 100 crystals, our DFT code's and VASP's mean charges of an element differed by 0.01 e in the median, and by about 0.3 e at most, in perchlorates, where our DFT code's match a calculation with all the electrons."}, "notes": ["Sites are numbered by element in the order of the structure's list, and are given only where an element's atoms differ by 0.05 e or more.", "A Bader charge is not an oxidation state: in a salt it's usually smaller, and in an alloy it also counts how the atoms share the space.", "Our own script averages the atoms' charges, and gives any maximum of the density on a bond between two like atoms of a non-metal or metalloid to those atoms.", "Electrons between the atoms, as in an electride, count as an atom's unless the density has a maximum there.", "The values leave out spin–orbit coupling.", "The remaining notes are on the crystal's structure and ground state.", "r²SCAN puts the magnetic metals Cr, Fe and Co too low in energy beside many of their compounds, so one that has been made can seem unstable, most of all where that element is among its competing phases. r²SCAN puts grey tin, the reference for Sn, about 0.1 eV per atom too far below white tin, the metal (against the real difference in Mehl et al., arXiv:2010.07168). So a metal's formation energy can be about 0.1 eV too high for each Sn atom, as our fit to measured intermetallics also finds, with a wide scatter. That changes its energy above the hull only where elemental Sn is a competing phase.", "A non-collinear magnetic order, of which none was calculated, may be lower.", "r²SCAN can give a metal moments that are too large, or that the real one lacks, and can choose the wrong order."], "caution": "The crystal's structure or ground state is in some doubt; see the notes after the results.", "values": {"mean_charges_e": {"Mn": 0.39, "Co": -0.35, "Sn": 0.1}, "charges_of_unlike_sites_e": {"Sn1": 0.17, "Sn2": 0.07}, "mean_basin_volumes_Å3": {"Mn": 12.2, "Co": 13.7, "Sn": 22.6}}, "structure": {"cell": {"a": 5.464, "b": 8.919, "c": 4.401}, "sites": [["Mn", "2a", 0, 0, 0], ["Co", "4e", 0.25, 0.25, 0], ["Sn", "2b", 0.5, 0, 0], ["Sn", "4j", 0, 0.1754, 0.5]], "relaxed_in": "r²SCAN", "starting_structure": "a calculated one from the Open Quantum Materials Database"}, "ground_state": {"method": "r²SCAN", "program": "our DFT code", "energy_above_hull_meV_per_atom": 83, "magnetic_order": "antiferromagnetic"}, "notes_on_the_results": {"notes": ["The remaining notes are on the crystal's structure and ground state.", "In its magnetic order, a distortion strains the crystal by up to 0.2% and shifts atoms by up to 0.06 Å, which is averaged out in the structure that is given."]}, "run_times": {"this_property": ["Our DFT code, r²SCAN single point with Bader charges (12 atoms, 384 k-points, spin-polarised): 67 s on 16 vCPUs (AMD EPYC)."]}}